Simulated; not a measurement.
{"formula": "Ti9ZnGa2", "space_group": "P4/mmm", "property": "magnetic moments under pressure", "method": {"name": "r²SCAN, from cells of slightly less and more volume with the shape and atoms relaxed, at 0 K", "program": "dft", "known_error": "In our tests of r²SCAN on three strongly magnetic metals, the net moment's fall with pressure was within 12% of the measured one in two of them, but three times too small in YFe₂, and in 29 crystals whose d ln m/d ln V was 1 or more, another meta-GGA found no magnetic order in half, and typically differed by a factor of two in the rest."}, "notes": ["The remaining notes are on the crystal's structure and ground state.", "r²SCAN can give a metal moments that are too large, or that the real one lacks, and can choose the wrong order."], "values": {"log_moment_slope_with_log_volume": 4.09, "hydrostatic_bulk_modulus_GPa": 111}, "structure": {"cell": {"a": 4.027, "c": 11.965}, "sites": [["Ti", "1a", 0, 0, 0], ["Ti", "2e", 0, 0.5, 0.5], ["Ti", "2g", 0, 0, 0.3327], ["Ti", "4i", 0, 0.5, 0.167], ["Zn", "1c", 0.5, 0.5, 0], ["Ga", "2h", 0.5, 0.5, 0.3325]], "relaxed_in": "r²SCAN", "starting_structure": "a calculated one from the Alexandria database"}, "ground_state": {"method": "r²SCAN", "program": "dft", "energy_above_hull_meV_per_atom": 10, "magnetic_order": "antiferromagnetic"}, "notes_on_the_results": {"notes": ["With 2% less and more volume (steps of 0.02 in ln V), and the shape and atoms relaxed, in the same magnetic order, the pressure changes by +2.31 and −2.14 GPa, which is a bulk modulus of 111 GPa. Each 1% of volume changes a by 0.36% and c by 0.28%.", "The integral of the spin density's size, which is 0.40 μB per atom, changes by −8.44% when squeezed and by +7.93% when stretched, so d ln m/d ln V is 4.09."]}, "run_times": {"this_property": ["r²SCAN relaxation in a fixed cell, 5 runs (24 atoms, 288 k-points, spin-polarised): from 69 s (1 step) to 2.2 min (2 steps) on 16 vCPUs, summing to 8.2 min."]}}